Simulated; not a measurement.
{"formula": "Zr3NbZn2", "space_group": "P4/mmm", "property": "plasma frequency and Fermi velocity", "method": {"name": "r²SCAN", "program": "The DFT code and BoltzTraP2 26.3.1", "known_error": "In our tests on 28 metals, its plasma frequencies missed the measured ones by 13% in the median and were mostly too high, most of all in the magnets Fe and FeSn, at 1.7 and 2.6 times the measured."}, "notes": ["BoltzTraP2 interpolated the bands from 429 irreducible k-points. The sums over the Fermi surface are at 300 K, without spin–orbit coupling. The plasma frequency is Drude's, unscreened. All electrons are taken to have one mean free path λ, which isn't calculated. Correlations that make electrons heavier are left out."], "structure": {"cell": {"a": 3.407, "c": 9.883}, "sites": [["Zr", "1a", 0, 0, 0], ["Zr", "2g", 0, 0, 0.3307], ["Nb", "1d", 0.5, 0.5, 0.5], ["Zn", "2h", 0.5, 0.5, 0.1658]], "relaxed_in": "r²SCAN", "starting_structure": "a calculated one from the Alexandria database"}, "values": {"plasma_frequency_eV": 4.3, "rms_fermi_velocity_1e5_m_per_s": 3.93, "resistivity_times_mean_free_path_1e-16_ohm_m2": 11.0, "lowest_plasma_frequency_eV": 2.71, "highest_plasma_frequency_eV": 4.91, "resistivity_times_mean_free_path_along_best_axis_1e-16_ohm_m2": 8.57, "resistivity_times_mean_free_path_along_worst_axis_1e-16_ohm_m2": 25.7}, "ground_state": {"method": "r²SCAN", "program": "dft", "energy_above_hull_meV_per_atom": 44, "magnetic_order": "none"}, "notes_on_the_results": {"notes": ["The plasma frequency is 4.91 eV in the ab plane and 2.71 along c, with a root mean square of 4.30. On their own k-mesh, these sums have 0.88 states per eV and atom at the Fermi level.", "The resistivity times λ is 8.57 × 10⁻¹⁶ Ω m² in the ab plane and 25.7 along c, with a harmonic mean of 11.0."]}, "run_times": {"this_property": ["r²SCAN single point with band energies, 2 runs (6 atoms, 384 k-points): 13 s (bands at 72 k-points) and 17 s (bands at 180 k-points) on 4 vCPUs (AMD EPYC).", "r²SCAN single point with band energies, 3 runs (6 atoms, 384 k-points): from 8 s to 8 s (both of those: bands at 320 k-points) on 16 vCPUs (AMD EPYC), summing to 24 s.", "BoltzTraP2, band interpolation and Boltzmann transport, 3 runs (6 atoms, 7 bands): from 4 s (72 irreducible k-points) to 5 s (429 irreducible k-points) on 4 vCPUs (AMD EPYC), summing to 13 s.", "Together these used 9.3 vCPU-minutes."]}}